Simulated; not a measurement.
{"formula": "Sn2IF3", "space_group": "Cmcm", "property": "electronic permittivity and Born charges", "method": {"name": "HSE06 perturbation theory, with the ions held, on the structure from r²SCAN", "program": "dft", "known_error": "In our tests of HSE06 on 19 crystals without moments, the electronic permittivity was typically 2% from the measured one, and at worst 35% too low."}, "notes": ["The indices and the reflectance, at normal incidence, hold well below the gap and above the vibrations, and the polarisability is by Clausius and Mossotti's relation. A single permittivity is a mean over directions, and the single index and the reflectance follow from the mean electronic permittivity. The principal indices are listed lowest first, and the birefringence is their spread.", "Tensors have x along a and y in the plane of a and b, and a Born tensor is that of the atom at its site's listed position, with a row for each direction of the field. An element's sites are numbered in the structure's order.", "The values leave out spin–orbit coupling.", "The remaining notes are on the crystal's structure and ground state.", "The gap of a halide in r²SCAN is typically 25 to 35% too narrow, by our tests.", "With spin–orbit coupling a gap in r²SCAN is usually too narrow, so it needn't be nearer the real one than the gap without."], "caution": "Some of these results are doubtful; see the notes after them.", "structure": {"cell": {"a": 4.311, "b": 14.168, "c": 9.055}, "sites": [["Sn", "8f", 0, 0.1416, 0.0382], ["I", "4c", 0, 0.4987, 0.25], ["F", "4c", 0, 0.2077, 0.25], ["F", "8f", 0, 0.2902, 0.5399]], "relaxed_in": "r²SCAN", "starting_structure": "a calculated one from the Materials Project"}, "values": {"electronic_permittivity": 4.39, "refractive_index": 2.1, "principal_refractive_indices": [1.966, 2.129, 2.186], "birefringence": 0.22, "reflectance_below_the_gap": 0.125, "electronic_polarisability_Å3_per_formula_unit": 17.5, "electronic_permittivity_tensor": [[4.78, 0, 0], [0, 3.86, 0], [0, 0, 4.53]], "born_charges_e": [{"site": "Sn", "mean": 3.56, "tensor": [[3.82, 0, 0], [0, 3.86, -0.06], [0, -0.41, 2.98]]}, {"site": "I", "mean": -1.76, "tensor": [[-2.14, 0, 0], [0, -1.18, 0], [0, 0, -1.96]]}, {"site": "F1", "mean": -1.6, "tensor": [[-0.62, 0, 0], [0, -1.27, 0], [0, 0, -2.92]]}, {"site": "F2", "mean": -1.87, "tensor": [[-2.44, 0, 0], [0, -2.63, -0.38], [0, -0.84, -0.54]]}]}, "ground_state": {"method": "r²SCAN", "program": "dft", "energy_above_hull_meV_per_atom": 0, "magnetic_order": "none"}, "notes_on_the_results": {"notes": ["Those differ slightly, which adds to the error of any difference between the runs, and can by itself fail a check.", "The field's k-mesh was a little too coarse. So HSE06's response is corrected by two thirds of the change that r²SCAN shows from that mesh to a converged one, since HSE06's electronic permittivity changed by about that share in our tests. Uncorrected, the mean electronic permittivity is 4.33.", "The structure's stability wasn't tested in HSE06. In r²SCAN a vibration at Γ is imaginary, at 40i cm⁻¹."]}, "run_times": {"this_property": ["HSE06 single point (12 atoms, 16 k-points): 12 s on 16 vCPUs (AMD EPYC).", "HSE06 DFPT permittivity and Born charges with their ground state (12 atoms, 16 k-points): 13 min on 16 vCPUs (AMD EPYC).", "r²SCAN DFPT permittivity and Born charges with their ground state (12 atoms, 16 k-points): 1.8 min on 4 vCPUs (AMD EPYC).", "r²SCAN DFPT permittivity and Born charges with their ground state (12 atoms, 81 k-points, further k-points of its own for the field's response): 23 s on 16 vCPUs (AMD EPYC).", "Together these used 3.7 vCPU-hours."]}}